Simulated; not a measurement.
{"formula": "Rb2CoRh2S4", "space_group": "Fmmm", "property": "orbital make-up of the electronic states", "method": {"name": "r²SCAN, with Löwdin's projections of the states", "program": "our DFT code", "known_error": "In our tests on 61 crystals, our DFT code and VASP agreed within 0.05 eV on a centre and 1 point on a share nine times in ten, but another choice of orbitals often changes a share by 10 to 60% of itself, and typically moves a centre by 0.1 eV, or by 0.3 for an early metal's d and 0.7 for a metal's p."}, "notes": ["Our DFT code projects the states on free atoms' orbitals, made orthogonal by Löwdin's method, and our own script averages over energy, so counts and shares are approximate.", "A shell's centre is the mean energy of the middle 80% of its filled states, over all its element's atoms, and its marks are the means around their 10% and 90% points. Its count includes its share of the bonds, so a formally empty shell has one too.", "Energies are from the valence-band top, and states are counted down to −12 eV, or −17 for Rb 4p and S 3p. A shell may have gaps between its marks, so its centre is a mean and needn't be a level. Weight in a distant band can pull a mark far out, and the centre too.", "The shares of the highest filled and the lowest empty state are means over any states that are degenerate with them. Those within 0.3 eV can differ, since a flatter band nearby can outweigh that state.", "The rest of the states lies in shells that aren't named, such as most elements' outer s, or in no orbital, as between the atoms. Most metals' empty p shells aren't projected on, so their neighbours' counts and shares take in part of that weight.", "These states are calculated without spin–orbit coupling, which would split Rb 4p.", "The remaining notes are on the crystal's structure and ground state.", "r²SCAN's large moments can open a gap in a chalcogenide or pnictide of Fe, Co or Ni that is really a metal, as FeSe is, though a real gap may also be over twice as wide.", "r²SCAN can choose the wrong magnetic order, or give one to a crystal that really has none."], "caution": "The crystal's structure or ground state is in some doubt; see the notes after the results.", "structure": {"cell": {"a": 6.034, "b": 9.975, "c": 14.031}, "sites": [["Rb", "8i", 0, 0, 0.3401], ["Co", "4a", 0, 0, 0], ["Rh", "8e", 0.25, 0.25, 0], ["S", "16m", 0, 0.1603, 0.1092]], "relaxed_in": "r²SCAN", "starting_structure": "a calculated one from the Open Quantum Materials Database"}, "values": {"filled_shells": {"Rb 4p": {"electrons_per_atom": 6.0, "centre_eV": -11.52, "lower_mark_eV": -11.7, "upper_mark_eV": -11.4}, "Co 3d": {"electrons_per_atom": 7.6, "centre_eV": -2.23, "lower_mark_eV": -4.7, "upper_mark_eV": -0.8}, "Rh 4d": {"electrons_per_atom": 8.0, "centre_eV": -2.36, "lower_mark_eV": -5.3, "upper_mark_eV": -0.8}, "S 3p": {"electrons_per_atom": 4.6, "centre_eV": -3.84, "lower_mark_eV": -5.8, "upper_mark_eV": -1.2}}, "shares_within_0.3_eV_of_the_valence_band_top_percent": {"Rh 4d": 58, "S 3p": 34, "Co 3d": 3, "the rest": 5}, "shares_within_0.3_eV_of_the_conduction_band_bottom_percent": {"Rh 4d": 54, "S 3p": 40, "Co 3d": 4, "the rest": 2}, "shares_of_the_highest_filled_state_percent": {"S 3p": 52, "Rh 4d": 47, "the rest": 1}, "shares_of_the_lowest_empty_state_percent": {"Rh 4d": 54, "S 3p": 44, "the rest": 1}, "other_spins_edge_below_the_valence_band_top_eV": 0.27, "other_spins_edge_above_the_conduction_band_bottom_eV": 0.36, "top_and_bottom_have_opposite_spins": true}, "ground_state": {"method": "r²SCAN", "program": "our DFT code", "energy_above_hull_meV_per_atom": 0, "magnetic_order": "ferromagnetic", "kind_of_order_is_decided_in_this_method": false}, "notes_on_the_results": {"notes": ["The highest energy at which Rb 4p holds most of the states is −11.30 eV, and the next band begins 4.50 eV above that.", "The remaining notes are on the crystal's structure and ground state.", "The magnetic order is undecided, since the lowest states are too close to rank with confidence.", "The gap depends on the order: in r²SCAN and on the same k-points, another state, with opposed spins and no net moment, has a gap that is 0.07 eV wider."]}, "run_times": {"this_property": ["Our DFT code, r²SCAN single point with density of states (9 atoms, 6×6×6 k-mesh, 12×12×12 k-mesh for the density of states, spin-polarised): 97 s on 16 vCPUs (Intel Xeon)."]}}